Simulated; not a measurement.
{"material": "amorphous SiO₂/largely crystalline HfO₂ with an oxide layer of 75% Sr and 25% Zr", "family": "dipole layers between amorphous silica and largely crystalline hafnia", "design": {"dopant": "Sr", "codopant": "Zr", "share": 25}, "added_cations_1e14_per_cm2": {"Sr": 5.44, "Zr": 1.81}, "method": "Learned potentials made this structure. NEP89 quenched the two films, and PET-MAD relaxed them, and then, with every mass set to 25 u, melted the middle of the stack at 5000 K, held it at 3200 K for 4.5 ps, cooled it to 1400 K in 9 ps and then to 100 K, and relaxed it. r²SCAN at 500 eV (PAW, Γ point, dipole correction) then relaxed it for up to 12 steps, towards 0.12 eV/Å. Atoms tagged 0 stayed where the potentials put them, and those tagged 2 moved as one body. The undoped stacks' and crystalline oxides' values were calculated beforehand in the DFT code, with the same PAW files. A threshold shift is the vacuum step of a blank, which is the same stack with a layer of HfO₂, less this stack's.", "check_against_measurements": "This method missed its check: for six elements, differences between mean shifts were 0.32 V off, where 0.25 was allowed and predicting no change gives 0.44. That supports a large change's direction, and not its size. The other quantities are unchecked. Measured with Sr alone, in other stacks: the most negative of five caps of unknown dose (Kirsch et al., Applied Physics Letters, 2008), whose shifts were 0.25 to 0.6 V in size (Sivasubramani et al., VLSI Symposium 2007). No measured shift was compared for Zr.", "limits": "There is no silicon channel, gate metal or fixed charge, and the layer was put at the interface by hand. The potentials have no explicit long-range electrostatics. PET-MAD's energies favour large dipoles more than r²SCAN's do, so it probably exaggerates differences between layers. The slab's free faces can set its gap. The melt's height is fixed by an assumed volume for each oxide, which the added thickness mostly repeats.", "note": "This is one small glass. Its step scatters from glass to glass by 0.6 to 1.2 V, depending on the layer, so only the mean of many is a prediction. A state's shares are as the DFT code divides it among the atoms, and another division would give other shares.", "zero_of_the_shifts": "The blank only adds HfO₂ to HfO₂, which should shift nothing, yet its vacuum step lies 0.26 ± 0.05 V from that of the stack with no layer, for an unknown cause. So the zero of these shifts is unsure by about that much, and those from the blank were mostly more negative than the measured ones.", "threshold_shift_of_all_cells_V": {"mean": -1.057, "standard_error": 0.075, "cells": 128, "mean_from_the_stack_with_no_layer": -0.793}, "r2SCAN": {"vacuum_step_hafnia_less_silica_eV": 0.162, "slab_gap_eV": 2.559, "highest_filled_state_shares": {"O": 0.89, "Si": 0.0, "Hf": 0.0, "Sr": 0.1, "Zr": 0.0}, "lowest_empty_state_shares": {"O": 0.65, "Si": 0.2, "Hf": 0.01, "Sr": 0.1, "Zr": 0.04}, "threshold_shift_V": -1.577, "largest_force_left_eV_per_angstrom": 0.11, "dopants": {"Sr": {"effective_coordination_number": 4.79, "oxygen_bond_angstrom": 2.496, "share_of_its_oxygens_on_Si": 0.57, "share_of_its_oxygens_on_Hf": 0.48}, "Zr": {"effective_coordination_number": 5.7, "oxygen_bond_angstrom": 2.093, "share_of_its_oxygens_on_Si": 0.42, "share_of_its_oxygens_on_Hf": 0.58}}, "Si_O_Si_bridges": 41, "oxygens_on_one_Si": 14, "O_O_bonds": 0}, "structure_from_the_learned_potentials": {"cell_angstrom": [10.5, 10.5, 29.0], "elements": "O O O O O Si Si O Si Si Si O Si Si O O O Si O Si Si O O Si Si Si O O O O O Si O O O O O O O O Si O O O Si O O O O O O O O Si O O O Si Si O Si Si Si O Si O Si O O O O O Hf O O O Hf O Hf O O O O O O O Hf O O O Hf Hf O O O O Hf O O O O O O Hf Hf O Hf O Hf O O Hf O O Hf Hf O O Hf O Hf O Hf O Hf O Hf O O Hf O Hf O O Hf O O O O O O O Hf Hf O Sr O O O O Sr Zr O Sr O Zr O O Sr Sr O Sr", "tags": "101011000000111100101101001100010011001110100001010111001011010010110110211222221212112212212221212111111112222111222112211211122212121221211211111111111111111111", "positions_angstrom": [[9.466, 7.378, 10.329], [6.463, 9.793, 5.218], [9.822, 7.453, 13.594], [7.145, 3.904, 5.599], [4.705, 5.221, 11.782], [9.364, 0.749, 8.998], [5.062, 9.721, 6.056], [4.737, 3.018, 6.142], [2.286, 0.317, 6.135], [1.471, 7.931, 7.404], [6.609, 5.971, 8.491], [3.157, 4.156, 7.872], [3.555, 6.241, 11.31], [8.573, 6.101, 10.693], [1.182, 8.099, 9.013], [3.994, 1.435, 13.645], [5.326, 6.929, 8.116], [5.747, 4.28, 6.333], [2.511, 6.619, 12.467], [3.699, 2.698, 7.332], [0.172, 8.552, 10.218], [6.401, 2.12, 12.813], [3.79, 0.089, 5.499], [5.092, 1.19, 12.532], [8.681, 3.822, 6.166], [6.807, 9.943, 8.485], [9.936, 9.953, 9.764], [4.137, 7.79, 10.808], [4.597, 8.189, 5.946], [6.177, 4.528, 7.884], [0.676, 4.201, 8.51], [3.67, 1.539, 9.868], [8.748, 3.639, 7.786], [8.982, 10.395, 5.279], [8.185, 5.92, 12.244], [7.029, 6.001, 10.036], [1.889, 9.407, 6.847], [8.011, 6.479, 7.77], [9.738, 2.173, 9.707], [7.711, 0.708, 9.0], [2.199, 4.152, 9.197], [4.516, 2.015, 8.55], [4.582, 1.975, 11.122], [9.978, 0.842, 7.495], [9.97, 1.032, 5.879], [5.452, 10.163, 7.595], [8.366, 7.775, 5.456], [2.395, 2.612, 9.874], [2.732, 6.909, 7.152], [9.713, 1.062, 13.471], [0.962, 0.732, 5.271], [0.891, 8.726, 11.639], [3.627, 10.396, 9.97], [2.047, 6.594, 16.446], [9.45, 2.54, 5.52], [2.49, 1.681, 7.009], [3.228, 6.065, 17.445], [7.912, 9.303, 5.797], [4.734, 9.303, 10.664], [6.148, 9.236, 9.798], [9.066, 6.73, 6.51], [8.363, 6.731, 13.693], [4.341, 6.862, 6.807], [4.889, 5.607, 5.902], [1.029, 4.029, 15.177], [9.337, 5.275, 5.829], [9.75, 3.66, 9.054], [5.168, 10.087, 12.06], [0.046, 7.358, 6.841], [2.653, 5.399, 10.12], [9.17, 4.653, 10.213], [7.828, 9.237, 7.43], [9.562, 9.337, 22.242], [2.033, 0.846, 16.315], [4.268, 6.05, 19.978], [0.174, 0.587, 21.963], [6.893, 7.587, 23.333], [5.742, 2.337, 23.772], [4.302, 2.335, 22.253], [2.934, 9.329, 23.715], [8.345, 1.398, 17.216], [0.49, 5.838, 23.778], [0.976, 5.473, 15.967], [5.742, 5.84, 23.772], [3.218, 0.852, 18.842], [1.36, 2.366, 20.498], [6.894, 4.088, 23.338], [2.932, 5.832, 23.726], [9.527, 9.581, 16.739], [0.175, 4.085, 21.966], [9.559, 2.338, 22.245], [10.226, 7.35, 19.084], [2.896, 0.586, 21.767], [5.422, 4.085, 21.957], [2.933, 2.328, 23.731], [1.417, 8.929, 19.653], [9.56, 5.838, 22.241], [3.773, 8.67, 17.715], [0.49, 2.335, 23.782], [6.623, 0.807, 18.978], [6.578, 9.159, 17.551], [0.363, 0.61, 18.372], [6.137, 6.066, 17.021], [6.488, 2.336, 17.381], [7.979, 5.404, 16.632], [1.443, 6.135, 19.599], [8.281, 4.153, 19.73], [5.423, 7.584, 21.947], [4.305, 5.833, 22.252], [2.9, 7.573, 21.767], [8.181, 2.341, 23.71], [8.191, 10.058, 18.264], [4.949, 1.087, 16.93], [9.358, 5.8, 20.142], [1.642, 7.583, 23.352], [1.64, 4.082, 23.358], [8.15, 4.087, 21.753], [3.694, 3.526, 19.1], [0.992, 9.704, 16.755], [8.15, 0.591, 21.753], [6.89, 0.588, 23.336], [7.179, 3.518, 15.904], [1.653, 0.493, 19.961], [8.181, 9.338, 23.703], [1.961, 4.118, 19.826], [0.99, 9.406, 14.727], [4.96, 10.156, 18.496], [2.897, 4.075, 21.774], [0.491, 9.335, 23.78], [4.307, 9.334, 22.244], [6.5, 3.873, 18.832], [1.642, 0.583, 23.354], [9.028, 4.169, 17.86], [0.178, 7.588, 21.958], [4.831, 5.058, 18.264], [5.742, 9.337, 23.766], [8.182, 5.841, 23.705], [10.427, 2.98, 15.842], [8.152, 7.585, 21.751], [4.259, 9.182, 20.159], [4.736, 3.586, 16.806], [5.42, 0.587, 21.951], [10.083, 2.413, 17.738], [3.014, 7.664, 19.38], [1.401, 3.314, 18.031], [5.232, 7.992, 15.812], [8.994, 6.827, 17.638], [9.312, 2.538, 19.89], [2.523, 3.384, 15.422], [7.224, 7.758, 14.123], [1.486, 1.348, 13.903], [1.266, 7.812, 13.465], [9.206, 9.023, 19.699], [8.861, 9.743, 14.397], [0.654, 4.008, 13.64], [3.129, 2.312, 17.222], [1.194, 7.686, 17.363], [2.654, 7.303, 15.126], [4.722, 3.709, 14.361], [8.782, 3.075, 13.867], [8.513, 5.522, 14.742], [6.243, 3.678, 10.844]]}, "structure_after_r2SCAN": {"cell_angstrom": [10.5, 10.5, 29.0], "elements": "O O O O O Si Si O Si Si Si O Si Si O O O Si O Si Si O O Si Si Si O O O O O Si O O O O O O O O Si O O O Si O O O O O O O O Si O O O Si Si O Si Si Si O Si O Si O O O O O Hf O O O Hf O Hf O O O O O O O Hf O O O Hf Hf O O O O Hf O O O O O O Hf Hf O Hf O Hf O O Hf O O Hf Hf O O Hf O Hf O Hf O Hf O Hf O O Hf O Hf O O Hf O O O O O O O Hf Hf O Sr O O O O Sr Zr O Sr O Zr O O Sr Sr O Sr", "tags": "101011000000111100101101001100010011001110100001010111001011010010110110211222221212112212212221212111111112222111222112211211122212121221211211111111111111111111", "positions_angstrom": [[9.44, 7.356, 10.33], [6.463, 9.793, 5.218], [9.712, 7.212, 13.612], [7.145, 3.904, 5.599], [4.68, 5.247, 11.734], [9.369, 0.735, 9.002], [5.062, 9.721, 6.056], [4.737, 3.018, 6.142], [2.286, 0.317, 6.135], [1.471, 7.931, 7.404], [6.609, 5.971, 8.491], [3.157, 4.156, 7.872], [3.52, 6.251, 11.271], [8.554, 6.075, 10.685], [1.165, 8.096, 9.012], [3.829, 1.327, 13.556], [5.326, 6.929, 8.116], [5.747, 4.28, 6.333], [2.468, 6.598, 12.412], [3.699, 2.698, 7.332], [0.152, 8.526, 10.234], [6.285, 2.055, 12.866], [3.79, 0.089, 5.499], [4.997, 1.131, 12.516], [8.681, 3.822, 6.166], [6.807, 9.943, 8.485], [9.933, 9.932, 9.75], [4.106, 7.781, 10.748], [4.597, 8.189, 5.946], [6.177, 4.528, 7.884], [0.676, 4.201, 8.51], [3.666, 1.534, 9.858], [8.748, 3.639, 7.786], [8.982, 10.395, 5.279], [8.086, 5.804, 12.196], [7.018, 6.004, 10.025], [1.889, 9.407, 6.847], [8.011, 6.479, 7.77], [9.756, 2.16, 9.702], [7.717, 0.703, 8.989], [2.195, 4.142, 9.191], [4.516, 2.015, 8.55], [4.586, 1.955, 11.101], [9.978, 0.842, 7.495], [9.97, 1.032, 5.879], [5.452, 10.163, 7.595], [8.366, 7.775, 5.456], [2.39, 2.6, 9.848], [2.732, 6.909, 7.152], [9.513, 0.649, 13.507], [0.962, 0.732, 5.271], [0.825, 8.681, 11.673], [3.61, 10.39, 9.933], [1.828, 6.27, 16.336], [9.45, 2.54, 5.52], [2.49, 1.681, 7.009], [2.98, 5.776, 17.389], [7.912, 9.303, 5.797], [4.706, 9.286, 10.627], [6.139, 9.226, 9.78], [9.066, 6.73, 6.51], [8.282, 6.449, 13.714], [4.341, 6.862, 6.807], [4.889, 5.607, 5.902], [0.823, 3.707, 15.038], [9.337, 5.275, 5.829], [9.754, 3.65, 9.052], [5.126, 10.043, 12.027], [0.046, 7.358, 6.841], [2.633, 5.405, 10.082], [9.162, 4.643, 10.189], [7.828, 9.237, 7.43], [9.262, 9.098, 22.141], [1.799, 0.586, 16.312], [4.002, 5.827, 19.888], [-0.125, 0.348, 21.862], [6.594, 7.348, 23.232], [5.442, 2.098, 23.671], [4.003, 2.096, 22.152], [2.634, 9.09, 23.614], [8.092, 1.073, 17.092], [0.19, 5.599, 23.677], [0.776, 5.18, 15.762], [5.443, 5.602, 23.671], [2.952, 0.628, 18.814], [1.062, 2.149, 20.411], [6.594, 3.849, 23.237], [2.633, 5.593, 23.625], [9.409, 9.194, 16.944], [-0.124, 3.847, 21.865], [9.26, 2.099, 22.144], [9.932, 7.114, 18.942], [2.597, 0.347, 21.666], [5.123, 3.846, 21.855], [2.634, 2.089, 23.63], [1.131, 8.74, 19.293], [9.261, 5.599, 22.14], [3.433, 8.489, 17.575], [0.191, 2.096, 23.681], [6.34, 0.584, 18.916], [6.325, 8.898, 17.545], [0.102, 0.437, 18.348], [5.849, 5.762, 16.896], [6.23, 2.062, 17.312], [7.701, 5.123, 16.495], [1.155, 5.935, 19.527], [8.017, 3.929, 19.63], [5.124, 7.345, 21.846], [4.005, 5.594, 22.151], [2.6, 7.334, 21.666], [7.881, 2.102, 23.609], [7.927, 9.812, 18.278], [4.688, 0.823, 16.858], [9.1, 5.56, 20.028], [1.342, 7.344, 23.25], [1.341, 3.843, 23.257], [7.85, 3.848, 21.652], [3.398, 3.297, 19.055], [0.888, 9.426, 16.953], [7.85, 0.352, 21.652], [6.591, 0.349, 23.235], [6.891, 3.245, 15.811], [1.368, 0.293, 19.924], [7.882, 9.099, 23.602], [1.656, 3.907, 19.741], [0.873, 9.094, 14.854], [4.678, 9.924, 18.423], [2.598, 3.836, 21.673], [0.192, 9.096, 23.678], [4.007, 9.095, 22.143], [6.227, 3.604, 18.777], [1.343, 0.344, 23.253], [8.703, 3.883, 17.734], [-0.122, 7.349, 21.856], [4.59, 4.782, 18.223], [5.443, 9.098, 23.664], [7.882, 5.602, 23.604], [10.205, 2.713, 15.751], [7.852, 7.346, 21.649], [3.95, 8.915, 20.047], [4.489, 3.306, 16.792], [5.121, 0.348, 21.85], [9.808, 2.17, 17.635], [2.735, 7.395, 19.252], [1.104, 3.109, 17.958], [5.001, 7.714, 15.769], [8.681, 6.529, 17.536], [9.026, 2.305, 19.78], [2.306, 3.091, 15.373], [7.123, 7.412, 14.246], [1.293, 0.99, 13.863], [1.148, 7.656, 13.498], [8.944, 8.773, 19.704], [8.72, 9.408, 14.621], [0.491, 3.592, 13.495], [2.852, 2.076, 17.191], [0.934, 7.307, 17.232], [2.534, 6.966, 15.056], [4.527, 3.555, 14.405], [8.588, 2.667, 13.849], [8.411, 5.146, 14.643], [6.253, 3.728, 11.01]]}, "run_times": ["melt and quench of 2 cells with the learned potential PET-MAD, 64 runs (162 atoms): 3,407 to 6,170 s each on 4 vCPUs (AMD EPYC).", "r²SCAN relaxation, 128 runs (162 atoms): 111 to 1,262 s each on 16 vCPUs (AMD EPYC, Intel Xeon).", "HSE06 single point, 4 runs (162 atoms): 439 to 702 s each on 16 vCPUs (AMD EPYC)."]}